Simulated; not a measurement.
{"material": "amorphous Al₆₁Si₂₅Ti₁₄ oxide", "nominal_atomic_percent": {"Al": 22.63, "O": 62.89, "Si": 9.28, "Ti": 5.19}, "how_its_cells_were_made": "The learned potential PET-MAD-S 1.6 cooled 6 melts of about 97 atoms (starting temperature 3300 to 4200 K) at 72 to 92 K/ps, with its pressure corrected to DFT's, to 45% of their starting temperature, and then to 300 K in a few ps. VASP, in r²SCAN+rVV10 without spin, then relaxed each glass's atoms and volume at 0 K. Springs kept the hot anions from pairing. So fast a quench leaves more disorder than a real glass has, and the composition may really crystallise or unmix.", "cell": "Number 6 of 6. One cell's values scatter about the glass's.", "atoms_in_the_cell": {"Al": 22, "O": 61, "Si": 9, "Ti": 5}, "structure": {"method": "A learned potential's quench, last relaxed in r²SCAN+rVV10 by our DFT code.", "cubic_cell_side_angstrom": 10.521, "positions_angstrom": {"Al": [[2.16, 2.7, 7.39], [4.54, 3.26, 8.75], [7.32, 9.53, 6.21], [3.54, 4.74, 3.31], [4.7, 3.32, 5.81], [10.05, 4.58, 0.57], [3.11, 5.51, 6.48], [0.12, 10.29, 9.8], [9.67, 9.49, 3.82], [8.77, 6.55, 2.08], [3.69, 0.03, 1.25], [9.37, 1.91, 0.33], [6.07, 0.82, 0.0], [5.35, 2.01, 3.14], [6.92, 3.78, 10.3], [6.29, 8.81, 1.5], [6.23, 5.85, 2.3], [3.92, 3.03, 0.83], [4.12, 0.59, 5.92], [1.2, 7.06, 7.71], [1.21, 1.43, 1.81], [3.51, 7.38, 1.97]], "O": [[10.29, 4.03, 4.92], [5.6, 8.21, 8.23], [5.12, 2.18, 7.26], [6.49, 8.04, 5.67], [6.28, 4.11, 8.62], [1.38, 5.85, 6.36], [10.01, 8.73, 9.82], [9.63, 4.99, 2.3], [7.05, 9.81, 2.68], [9.28, 0.49, 3.11], [3.51, 10.25, 7.42], [2.47, 7.87, 3.27], [8.64, 9.18, 5.18], [0.52, 3.29, 7.45], [7.79, 7.39, 9.37], [0.03, 0.53, 0.83], [4.28, 0.06, 10.04], [2.77, 1.73, 0.97], [7.05, 1.93, 3.37], [7.82, 9.49, 7.87], [1.29, 8.66, 7.04], [3.66, 4.55, 5.02], [7.05, 7.25, 1.57], [1.17, 2.17, 3.39], [1.75, 10.3, 9.29], [2.48, 1.52, 6.16], [7.93, 1.65, 6.72], [4.4, 3.41, 2.5], [10.18, 6.56, 8.34], [6.7, 1.09, 8.92], [6.84, 6.16, 7.21], [3.62, 4.31, 10.09], [5.95, 0.12, 6.3], [0.82, 9.63, 4.44], [6.62, 9.51, 10.4], [1.9, 4.79, 2.82], [1.05, 4.83, 10.25], [9.7, 1.23, 9.15], [6.27, 4.04, 5.93], [2.54, 6.26, 8.55], [9.31, 7.84, 3.19], [3.5, 3.96, 7.33], [0.04, 0.67, 6.72], [0.05, 2.92, 1.29], [9.46, 6.36, 0.39], [9.24, 6.4, 5.77], [3.06, 2.01, 8.78], [5.16, 0.91, 1.74], [4.27, 6.76, 6.45], [8.68, 3.55, 10.29], [3.21, 9.91, 4.91], [8.62, 4.14, 7.29], [7.44, 6.0, 3.62], [4.5, 8.83, 1.6], [5.38, 2.61, 10.35], [4.54, 6.12, 2.72], [2.83, 6.66, 0.59], [7.77, 1.23, 0.95], [2.29, 10.31, 2.35], [6.54, 4.65, 1.17], [4.64, 1.89, 4.73]], "Si": [[6.96, 8.71, 8.98], [3.18, 0.34, 8.88], [7.06, 4.57, 7.2], [5.69, 7.26, 6.91], [2.26, 9.38, 3.69], [6.51, 1.28, 7.37], [7.79, 0.74, 2.58], [2.45, 5.55, 10.03], [9.39, 7.28, 9.56]], "Ti": [[8.15, 7.26, 4.73], [9.61, 1.98, 7.47], [0.44, 3.79, 3.17], [10.18, 4.92, 6.39], [1.56, 10.21, 6.27]]}}, "density": {"method": "The volume that VASP's r²SCAN+rVV10 gave after the learned potential's quench.", "known_error": "It was 4% from the measured density (root mean square) in 45 oxide glasses and dense films.", "g_per_cm3": 2.94}, "thermal_conductivity": {"method": "Calculated by the harmonic theory of Allen and Feldman, in r²SCAN+rVV10 without spin, by our plane-wave PAW DFT code. That relaxed the cell's atoms again at its volume, to 0.003 eV/Å, and found its force constants by perturbation theory, at 500 eV and Γ. They were interpolated to 4×4×4 wavevectors, with the long-ranged forces of the Born charges. A mode's diffusivity sums its couplings to the others by the heat flux, and we gave that sum's delta function a Gaussian's standard deviation of 1.5 meV, which is four spacings of the lower half of the modes. The modes have Bose–Einstein statistics, and the structure is frozen at every temperature. Anharmonicity, the long free paths of sound waves, any electrons' heat and a film's interfaces are left out.", "known_error": "It usually reads low, and it failed its check on films. For about 55 bulk oxide glasses at room temperature, it gave a median 0.8 of the measured value, and 0.65 to 1.1 for eight in ten. About a quarter of those were measured as diffusivities, which we multiplied by our own heat capacities. For 19 oxide and nitride films the median was 0.8 too, but that range was 0.5 to 1.6, and it predicted the changes between one laboratory's films no better than assuming none. In–Zn and In–Ga–Zn oxides read 0.45 to 0.75, and no oxide of Hf or Zr could be checked. Other temperatures are nearly unchecked, and the cold values can be much lower still, as Si₃N₄'s was at 100 K.", "at_300_k_w_per_m_k": 1.14, "along_x_y_and_z_at_300_k_w_per_m_k": [1.18, 1.16, 1.09], "by_temperature_w_per_m_k": {"100 K": 0.478, "150 K": 0.723, "200 K": 0.906, "250 K": 1.04, "300 K": 1.14, "400 K": 1.27, "500 K": 1.35, "600 K": 1.39}}, "dielectric_response": {"method": "Perturbation theory in r²SCAN+rVV10 by our DFT code, on a shifted 2×2×2 mesh, with the ions' part from the harmonic modes at Γ. One soft mode can dominate that part in a cell.", "known_error": "These weren't themselves checked against measurements. In 356 oxide cells both constants were a median 2% above those of a method in VASP, whose static constant erred by about 25% against measured oxides. That one was 1.6 to 1.8 times too high for five of nine films with much La or Zr, and only 0.4 to 0.6 of the four highest measured constants, those of Nb₂O₅, SrTa₂O₆, LaLuO₃ and a bismuth borate.", "electronic_dielectric_constant": 2.87, "static_dielectric_constant": 7.72, "mean_born_charges_e": {"Al": 2.83, "O": -1.84, "Si": 3.21, "Ti": 4.2}}, "run_times": ["r²SCAN+rVV10 relaxation, perturbation theory with a field and Allen–Feldman sums in our DFT code (97 atoms): 452 s on 16 vCPUs (AMD EPYC)."]}